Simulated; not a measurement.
{"formula": "LaAu4Zn9", "space_group": "I4/mcm", "property": "relaxed structure and formation energy", "method": {"name": "r²SCAN", "program": "our DFT code", "known_error": "On alloys and other crystals with few anions or none in our tests, it missed measured formation enthalpies by 0.05 eV per atom and volumes by 1.5% on average. Its competing phases and elements may have used any of our builds. Put on one zero, their energies agreed within 0.13 meV per atom in nine of ten, but about one magnetic run in fifty ended in another state."}, "notes": ["A learned potential took the relaxation's first steps, and DFT finished it. No distortion of lower symmetry was looked for, except any that an order of spins or orbitals brings, so the crystal may be unstable against one.", "The values with spin–orbit coupling rest on a further run, with no atom moved. All the others leave it out. In our tests on six compounds, our DFT code and VASP differed by 0.01 eV per atom on average in the coupling's effect on the formation energy.", "The hull is built from a list of measured and predicted phases of these elements, in the same method. Most of those were relaxed by a learned potential and then loosely by DFT, which in a few left the potential's cell as it was.", "In our tests the cohesive energies of 22 transition metals missed by 0.4 eV per atom on average, and a compound carries its elements' errors in proportion.", "The states at the Fermi level are averaged over about 0.1 eV.", "A label such as Zn1 counts that element's sites, in the structure's order.", "The formation energy is relative to double hcp La, fcc Au and hcp Zn.", "Our list of phases has no other structure of this formula, so none was compared."], "structure": {"cell": {"a": 8.65, "c": 12.531}, "sites": [["La", "4a", 0, 0, 0.25], ["Au", "16l", 0.1785, 0.6785, 0.1239], ["Zn", "4d", 0, 0.5, 0], ["Zn", "16k", 0.0633, 0.1973, 0], ["Zn", "16l", 0.1185, 0.6185, 0.3218]], "relaxed_in": "r²SCAN", "before_relaxation": {"source": "a guess, made by putting other elements into another crystal's structure, and relaxing or resizing it with learned potentials", "space_group": "I4/mcm", "cell": {"a": 8.637, "c": 12.518}, "sites": [["La", "4a", 0, 0, 0.25], ["Au", "16l", 0.1783, 0.6783, 0.1246], ["Zn", "4d", 0, 0.5, 0], ["Zn", "16k", 0.0629, 0.1969, 0], ["Zn", "16l", 0.1186, 0.6186, 0.3222]]}}, "values": {"formation_energy_eV_per_atom": -0.386, "energy_above_hull_meV_per_atom": 0, "cohesive_energy_eV_per_atom": 2.59, "band_gap_eV": 0.0, "states_at_fermi_level_per_eV_per_atom": 0.35, "unenhanced_sommerfeld_coefficient_mJ_per_K2_per_mol_of_atoms": 0.83, "density_g_per_cm3": 10.74, "volume_Å3_per_atom": 16.74, "magnetic_order": "none", "formation_energy_with_spin_orbit_eV_per_atom": -0.401, "band_gap_with_spin_orbit_eV": 0.0, "states_at_fermi_level_with_spin_orbit_per_eV_per_atom": 0.34, "dimensions_of_bonding": 3, "is_polar": false, "nearest_neighbours_Å": {"Zn–Zn": 2.53, "Au–Zn": 2.57, "La–Au": 3.55}, "neighbours": {"La": "8 Au at 3.55 Å and 16 Zn (8 at 3.57 and 8 at 3.61 Å)", "Au": "9 Zn at 2.57 to 2.82 Å, 1 Au at 3.10 Å and 2 La at 3.55 Å", "Zn1": "8 Zn (4 at 2.66 and 4 at 2.68 Å) and 4 Au at 2.68 Å [icosahedron]", "Zn2": "6 Zn at 2.53 to 2.93 Å, 4 Au (2 at 2.72 and 2 at 2.82 Å) and 2 La at 3.61 Å [1 more Zn at 3.58 Å]", "Zn3": "4 Au (1 at 2.57, 1 at 2.59 and 2 at 2.71 Å), 6 Zn at 2.66 to 2.90 Å and 2 La at 3.57 Å"}, "lowest_mixture_of_other_formulas": [{"formula": "LaAu4Zn6", "space_group": "P-6m2", "share_of_atoms": 0.524, "formation_energy_eV_per_atom": -0.426, "structure_is_from": "Alexandria"}, {"formula": "LaAu2Zn9", "space_group": "I4_1/amd", "share_of_atoms": 0.286, "formation_energy_eV_per_atom": -0.356, "structure_is_from": "Alexandria"}, {"formula": "AuZn3", "space_group": "Pm-3n", "share_of_atoms": 0.191, "formation_energy_eV_per_atom": -0.18, "structure_is_from": "the Materials Project"}], "energy_above_that_mixture_meV_per_atom": -27}, "notes_on_the_results": {"notes": ["The relaxed crystal is itself among the listed phases, one built by analogy with a form of BaAu₄Zn₉.", "No lower state came from starting with parallel spins."]}, "run_times": {"relaxation_and_ground_state": ["The learned potential PET-MAD, first guess at the structure, which DFT may not use (28 atoms): 11 s on 4 vCPUs (Intel Xeon).", "Our DFT code, r²SCAN single point, 2 runs (28 atoms): 17 s (75 k-points, light settings) and 24 s (3×3×3 k-mesh, spin-polarised) on 4 vCPUs.", "Our DFT code, r²SCAN single point, 3 runs (28 atoms): from 11 s (75 k-points, spin-polarised, light settings) to 23 s (200 k-points) on 16 vCPUs (Intel Xeon), summing to 54 s.", "Our DFT code, r²SCAN relaxation (28 atoms, 72 k-points, 4 steps): 18 s on 16 vCPUs (Intel Xeon).", "Our DFT code, r²SCAN single point with band energies (28 atoms, 5×5×5 k-mesh, bands at 61 k-points): 23 s on 16 vCPUs (Intel Xeon).", "Our DFT code, r²SCAN single point with density of states (28 atoms, 75 k-points, 600-point k-mesh for the density of states): 28 s on 16 vCPUs (Intel Xeon).", "Our DFT code, r²SCAN+SOC single point with density of states (28 atoms, 75 k-points, 600-point k-mesh for the density of states): 85 s on 16 vCPUs (Intel Xeon).", "Together these used 59 vCPU-minutes."]}}